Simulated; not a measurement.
{"formula": "La5Pd5Cu2", "space_group": "C2/m", "property": "electric field gradients and quadrupole couplings", "method": {"name": "r²SCAN", "program": "our DFT code", "known_error": "In our tests on 74 crystals, 83 quadrupole couplings of various elements lay typically 10% from the measured ones, and within 25% four times in five, though small ones can be far off."}, "notes": ["The gradients are for atoms at rest. Vzz is the tensor's principal value of largest size. A coupling is the size of eQVzz/h, for the isotope's tabulated quadrupole moment Q (Stone, IAEA, INDC(NDS)-0833, 2021). A site's number counts its element's sites in the structure's order."], "caution": "Some of these results are doubtful; see the notes after them.", "values": {"sites": {"La1": {"Vzz_1e21_V_per_m2": 3.41, "asymmetry": 0.89, "isotope": "139La", "quadrupole_coupling_size_MHz": 17.0, "highest_NQR_line_MHz": 3.34}, "La2": {"Vzz_1e21_V_per_m2": 6.95, "asymmetry": 0.02, "isotope": "139La", "quadrupole_coupling_size_MHz": 34.6, "highest_NQR_line_MHz": 7.42}, "La3": {"Vzz_1e21_V_per_m2": -3.72, "asymmetry": 0.83, "isotope": "139La", "quadrupole_coupling_size_MHz": 18.5, "highest_NQR_line_MHz": 3.68}, "Pd1": {"Vzz_1e21_V_per_m2": -14.1, "asymmetry": 0.28, "isotope": "105Pd", "quadrupole_coupling_size_MHz": 225, "highest_NQR_line_MHz": 66.5}, "Pd2": {"Vzz_1e21_V_per_m2": -11.7, "asymmetry": 0.91, "isotope": "105Pd", "quadrupole_coupling_size_MHz": 187, "highest_NQR_line_MHz": 50.2}, "Pd3": {"Vzz_1e21_V_per_m2": -6.91, "asymmetry": 0.61, "isotope": "105Pd", "quadrupole_coupling_size_MHz": 110, "highest_NQR_line_MHz": 31.1}, "Cu": {"Vzz_1e21_V_per_m2": 6.94, "asymmetry": 0.27, "Vzz_axis": "at 89° to its shortest bond (to Pd)", "isotope": "63Cu", "quadrupole_coupling_size_MHz": 36.9, "highest_NQR_line_MHz": 18.7}}}, "structure": {"cell": {"a": 15.457, "b": 4.104, "c": 11.417, "beta": 128.82}, "sites": [["La", "2a", 0, 0, 0], ["La", "4i", 0.1019, 0, 0.4181], ["La", "4i", 0.1986, 0, 0.8231], ["Pd", "2d", 0, 0.5, 0.5], ["Pd", "4i", 0.2648, 0, 0.3314], ["Pd", "4i", 0.4308, 0, 0.1413], ["Cu", "4i", 0.3588, 0, 0.7417]], "relaxed_in": "r²SCAN", "starting_structure": "a calculated one from the Alexandria database"}, "ground_state": {"method": "r²SCAN", "program": "our DFT code", "energy_above_hull_meV_per_atom": 41, "magnetic_order": "none"}, "notes_on_the_results": {"notes": ["By Löwdin's projections, Cu's d orbitals hold 9.72 electrons, and dxy + dx²−y² − (dxz + dyz)/2 − dz² is 0.00, with z along the axis of Vzz. These counts move charge from anions to cations, so they compare only between sites with like neighbours, and to about 0.03 electron. A positive imbalance makes Vzz more positive, but uneven p orbitals, which aren't counted, often outweigh it.", "The gradient at Pd1, Pd2 and Pd3 is what is left of large parts that cancel. In our repeats of gradients over 0.3 × 10²¹ V/m² that passed our other checks, our DFT code's and VASP's sizes differed by over a quarter at 3 of 36 sites of Pd and 12 of 55 of Pt.", "At La1, La2, La3, Pd1, Pd2 and Pd3, a coarser mesh of k-points may change the gradient by up to a quarter, or by 0.04 × 10²¹ V/m² where it is small.", "Where the asymmetry is near 1, Vzz's sign and axis say little."]}, "run_times": {"this_property": ["Our DFT code, r²SCAN single point with electric field gradients, 2 runs (12 atoms): 22 s (375 k-points) and 43 s (756 k-points) on 16 vCPUs (AMD EPYC).", "Our DFT code, r²SCAN single point (12 atoms, 375 k-points): 30 s on 16 vCPUs (AMD EPYC).", "Together these used 25 vCPU-minutes."]}}